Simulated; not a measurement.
{"formula": "GdTe", "space_group": "Fm-3m", "property": "surface energy and work function", "of": {"face": "(1 1 1)", "termination": "half a plane of Gd, with Te at 1.79 Å beneath it as cut"}, "method": {"name": "r²SCAN+rVV10 on a slab", "program": "dft", "known_error": "In our r²SCAN tests on four faces of Fe and Ni, work functions were 0.25 to 1.0 eV too low, and Fe's mean surface energy matched measurement; other magnets' are untested."}, "notes": ["The slab was started in the crystal's magnetic order, and no other was tried at the face.", "The surface stress is rough: in our test on one face of a metal, it went from 0.8 to 1.9 N/m with the mesh and the thickness.", "The moments are sizes, for each element's outermost atoms, however deep those lie. Each is within a sphere whose radius is about 0.4 of its atom's shortest bond, so a change in that bond at the face changes the value by that alone.", "The cut leaves half of one plane on each side, and a face that ends in a whole plane can have very different values.", "The cut breaks 18.1 Gd–Te (3.10 Å) bonds per nm², for the two new faces together.", "The values leave out spin–orbit coupling.", "The remaining notes are on the crystal's structure and ground state.", "A real form can lie above another if it is made at high pressure or temperature. DFT can also misrank two forms, as r²SCAN puts rutile above anatase, and hcp Co above bcc."], "caution": "The crystal's structure or ground state is in some doubt; see the notes after the results.", "values": {"surface_energy_J_per_m2": 1.12, "work_function_eV": 3.22, "tensile_surface_stress_averaged_over_directions_N_per_m": 0.4, "outer_atoms_move_out_from_slab_middle_A": {"Gd": -0.32}, "moment_within_spheres_of_topmost_atoms_μB": {"Gd": 7.27}, "their_moment_within_spheres_in_the_crystal_μB": {"Gd": 7.15}}, "structure": {"cell": {"a": 6.193}, "sites": [["Gd", "4a", 0, 0, 0], ["Te", "4b", 0.5, 0.5, 0.5]], "relaxed_in": "r²SCAN+rVV10", "starting_structure": "a calculated one from the Materials Project", "slab": {"atoms": 16, "thickness_A": 14.3, "surface_cell": {"a": 4.37, "b": 7.57, "gamma": 90.0}}}, "ground_state": {"method": "r²SCAN+rVV10", "program": "dft", "energy_above_hull_meV_per_atom": 40, "magnetic_order": "antiferromagnetic"}, "notes_on_the_results": {"notes": ["The slab is bare and stoichiometric. A learned potential (PET-OMat, with Tb for Gd) chose its cut and starting positions, from which r²SCAN+rVV10 relaxed it, with its middle held. A reconstruction may have been missed, and no other thickness was tried.", "Another cut of this face gives 1.07 J/m², as the mean of its two sides.", "Another cut of this face gives 1.01 J/m².", "The remaining notes are on the crystal's structure and ground state.", "The crystal lies 40 meV per atom above another structure of this formula, one from the Materials Project in space group P-6m2.", "In its magnetic order, a distortion strains the crystal by up to 0.3%, which is averaged out in the structure that is given.", "r²SCAN+rVV10 can choose the wrong magnetic order in a metal."]}, "run_times": {"this_property": ["The learned potential PET-OMat, first guess at the structure, which DFT may not use (4 atoms): 10 s on 4 vCPUs (AMD EPYC).", "The learned potential PET-OMat, screening and relaxations of candidate slabs, 3 runs (at most 96 atoms): from 25 s (1 face) to 34 s (8 faces) on 16 vCPUs (Intel Xeon), summing to 84 s.", "r²SCAN+rVV10 relaxation in a fixed cell, 6 runs (spin-polarised, cell with vacuum): from 21 s (8 atoms, 81 k-points, 5 steps) to 3.3 min (20 atoms, 25 k-points, 7 steps) on 16 vCPUs (AMD EPYC), summing to 7.8 min.", "r²SCAN+rVV10 single point, 10 runs (spin-polarised): from 16 s (4 atoms, 1,690 k-points) to 4.1 min (20 atoms, 64 k-points, cell with vacuum) on 16 vCPUs (AMD EPYC), summing to 11 min.", "Together these used 5.5 vCPU-hours.", "These runs were for 6 cuts of its faces together."]}}